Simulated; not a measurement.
{"formula": "CrUMoO6", "space_group": "P-31c", "property": "effective masses", "method": {"name": "r²SCAN+U without spin–orbit coupling or phonons, as the bare bands' conductivity masses, averaged over each edge's carriers at 300 K", "program": "The DFT code and BoltzTraP2 26.3.1"}, "notes": ["A carrier's mass is the harmonic mean over directions.", "The distance to the next band is the least at one k-point, among the states within 0.1 eV of the edge.", "A density-of-states mass is that of one band with both spins which would hold as many carriers.", "The moments are held in their order, which a real crystal may have lost at 300 K. Another order, even of nearly the same energy, can halve or double a heavy mass.", "Values are capped at 50 mₑ. A heavier mass is only rough, and the interpolation's noise can make it far too light.", "These masses can depend strongly on the U, and with the same U two codes differed by a quarter in one of our tests. Real carriers in such a crystal may hop as small polarons, which are left out.", "In reality an actinide's 5f bands are much changed by spin–orbit coupling and by correlation, which are left out, so the figures for any edge that is made of them are only a rough guide.", "Coordinates of k are in the reciprocal axes of the conventional cell.", "The remaining notes are on the crystal's structure and ground state.", "The gap in r²SCAN+U may be too narrow, but a U on Mo or W can also open a gap in a crystal that is really a metal.", "r²SCAN+U can choose the wrong magnetic order, or give one to a crystal that really has none."], "caution": "Some of these results are doubtful; see the notes after them.", "values": {"electron_mass_mₑ": "over 50", "electron_masses_by_direction_mₑ": {"in the ab plane": "over 50", "along c": "over 50"}, "electron_density_of_states_mass_mₑ": 21, "effective_density_of_conduction_states_at_300_K_per_cm3": 2.5e+21, "conduction_bottom_at": "Γ", "distance_to_the_next_conduction_band_of_its_spin_eV": 0.0, "distance_to_the_conduction_bottom_of_the_other_spin_eV": 0.15, "hole_mass_mₑ": 3.8, "hole_masses_by_direction_mₑ": {"in the ab plane": 5.0, "along c": 2.6}, "hole_density_of_states_mass_mₑ": 3.7, "effective_density_of_valence_states_at_300_K_per_cm3": 1.8e+20, "valence_top_at": "near k = (0.34, 0.32, 0.47)", "distance_to_the_next_valence_band_of_its_spin_eV": 0.1, "distance_to_the_valence_top_of_the_other_spin_eV": 1.32}, "structure": {"cell": {"a": 5.271, "c": 8.968}, "sites": [["Cr", "2c", "1/3", "2/3", 0.25], ["U", "2d", "2/3", "1/3", 0.25], ["Mo", "2b", 0, 0, 0], ["O", "12i", 0.0146, 0.3472, 0.1313]], "relaxed_in": "r²SCAN+U (U = 1 eV on Cr, 1 eV on uranium and 2.7 eV on Mo)", "starting_structure": "a calculated one from the Alexandria database"}, "ground_state": {"method": "r²SCAN+U", "program": "dft", "energy_above_hull_meV_per_atom": 133, "magnetic_order": "ferromagnetic"}, "notes_on_the_results": {"notes": ["Electrons, whose edge lies at Γ: 70 mₑ in the ab plane and 200 along c, with a harmonic mean of 90. Their density-of-states mass, that of one band with both spins which would hold as many carriers as all their valleys do, is 21.3 mₑ. At the edge's own wavevector, the next band of its spin lies 0.02 eV higher. Among the states within 0.1 eV of the edge, that vertical distance falls to zero. The other spin's edge lies about 0.15 eV higher."], "on_the_method": {"known_error": "We have no test on magnets or on bands as narrow as its electrons' and holes', whose masses depend strongly on the functional and the U, and whose real carriers often hop as small polarons."}}, "run_times": {"this_property": ["r²SCAN+U single point with band energies, 6 runs (18 atoms, 192 k-points, spin-polarised): from 28 s (bands at 6 k-points) to 2.1 min (bands at 320 k-points) on 16 vCPUs (Intel Xeon), summing to 6.2 min.", "BoltzTraP2, band interpolation and Boltzmann transport (18 atoms, 14 bands, 173 irreducible k-points): 10 s on 4 vCPUs (AMD EPYC).", "Together these used 1.7 vCPU-hours."]}}